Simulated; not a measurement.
{"formula": "SrAl2GeO6", "space_group": "C2/c", "property": "point defect", "of": {"defect": "Al on Ge's site"}, "method": {"name": "r²SCAN supercell at one k-point, searched from several starting structures in PBEsol, relaxed in VASP, given its energies by single points in our DFT code, corrected for its size, and set against HSE06's band edges", "program": "VASP 6.6.1 for the supercells' structures, with our DFT code for their energies, our DFT code for the band edges and the permittivity, and pydefect 0.10.1 for the correction", "known_error": "This sort of defect wasn't checked systematically, but donors' levels deeper than 0.1 eV were 0.4 eV from measured ones on average, and anion vacancies' 0.6 eV, and localised holes were up to 0.8 eV too deep; formation energies were 0.5 eV off for Schottky and Frenkel pairs, nearly all in halides, and a like calculation of neutral oxygen vacancies was 0.8 eV off. All those tests but the oxygen vacancies' had VASP's energies for the supercells, and not our DFT code's. The cells weren't relaxed again in our DFT code, which would usually change the energies only slightly. A capture's relaxation and emission peak are more sensitive to that."}, "notes": ["Charges from +1 to −1 were calculated, in a supercell of 80 atoms whose images lie 10.2 Å apart. There, at one mean-value k-point, away from Γ, VASP relaxed eight defect structures with PBEsol, and then, with r²SCAN, the best at each charge that the defect held. A relaxation stops, often at its first step in the second functional, once it is predicted to gain under 4 meV more in the first or 8 meV in the second, and that gain is counted. One that runs out of steps may have up to 50 meV left. The size correction (after Kumagai and Oba) uses a static permittivity of 6.3 to 8.3 by axis.", "The remaining notes are on the crystal's structure and ground state.", "The gap in r²SCAN is typically 20 to 30% too narrow, by our tests."], "caution": "Some of these results are doubtful; see the notes after them.", "structure": {"cell": {"a": 9.625, "b": 10.931, "c": 5.618, "beta": 110.07}, "sites": [["Sr", "4e", 0, 0.1542, 0.25], ["Al", "8f", 0.2362, 0.08, 0.8419], ["Ge", "4e", 0, 0.6947, 0.25], ["O", "8f", 0.0779, 0.3739, 0.0439], ["O", "8f", 0.1354, 0.2117, 0.698], ["O", "8f", 0.179, 0.0229, 0.0849]], "relaxed_in": "r²SCAN", "starting_structure": "a calculated one from the Alexandria database"}, "values": {"host_band_gap_eV": 5.61, "stable_charges": [0, -1], "further_charges_may_be_stable": true, "transition_levels": [{"charges": "0/-1", "above_valence_band_eV": 2.15, "below_conduction_band_eV": 3.46, "kind": "hole localised at the defect"}], "formation_energy_with_fermi_level_at_valence_band_top_eV": {"0": 1.44, "-1": 3.59}, "formation_energy_with_fermi_level_in_mid_gap_eV": 0.79, "growth_for_these_energies": {"favours_the_defect": "most", "chemical_potentials_from_elements_at_0_K_eV": {"Al": -6.63, "Ge": -3.52}, "in_equilibrium_with": ["the phases into which the crystal would decompose, in its place", "O₂ gas at 1000 K and 1 bar", "solid SrAl₁₂O₁₉ from the Materials Project", "solid Sr₂Al₂GeO₇ (structure by analogy)", "solid Sr₃Al₂Ge₄O₁₄ from our own calculations"]}, "opposite_growth": {"chemical_potentials_from_elements_at_0_K_eV": {"Al": -3.99, "Ge": 0.0}, "in_equilibrium_with": ["the phases into which the crystal would decompose, in its place", "elemental Ge", "solid SrAl₁₂O₁₉ from the Materials Project", "solid Sr₂Al₂GeO₇ (structure by analogy)", "solid Sr₃Al₂Ge₄O₁₄ from our own calculations"], "adds_to_formation_energy_eV": 0.88}, "unpaired_electrons": {"0": 1, "-1": 0}, "capture_of_a_carrier": {"charge_before": 0, "captures": "electron", "zero_phonon_line_eV": 3.46, "relaxation_energy_eV": 1.45, "mean_phonon_energy_meV": 67, "huang_rhys_factor": 21.7, "classical_barrier_to_nonradiative_capture_eV": 0.7, "emission_peak_if_radiative_eV": 2.02, "emission_width_at_300_K_eV": 0.79}}, "ground_state": {"method": "r²SCAN", "program": "our DFT code", "energy_above_hull_meV_per_atom": 60, "magnetic_order": "none"}, "notes_on_the_results": {"notes": ["Aligned by the mean electrostatic potential, HSE06's valence-band top lies 0.83 eV below r²SCAN's, and its conduction-band bottom 0.29 eV above r²SCAN's, whose gap is 4.49 eV with the supercell's settings. Unless it is said below, a deep level stays put while those edges move, so its depth changes by that edge's shift.", "The formation energies and levels are from single points in our DFT code with r²SCAN, at the same k-point, on the structures that VASP relaxed: the perfect cell's and the defect's at charges of +1, 0 and −1, and also as the trapped hole distorts it. The elements' energies are our DFT code's too, as the chemical potentials are. The structures, the spins, the orbitals that decide which states count and the relaxation that follows a capture are VASP's. So are r²SCAN's own gap and band edges above, and the energy by which the perfect crystal traps a carrier, which therefore compares only roughly with the energies here.", "At the level (0/−1) the hole is localised on a single O (one with 2 Al and 1 Sr neighbours). Its energy is taken from the orbital that it empties, in the distorted cell with that orbital filled, since r²SCAN would spread it out, and moves with the valence-band top from r²SCAN to HSE06. It isn't known whether the defect can turn positive, since no starting structure put a second hole into the first one's distortion.", "At a charge of −1, it has 4 O at 1.73 to 1.76 Å, where Ge had 4 O at 1.73 to 1.76 Å. At a charge of 0 the defect has the localised hole. 66% of its orbital is on one O, with 26% on another O nearby. The first O's 2 bonds to Al, of 1.72 Å, lengthen by between 0.04 and 0.07 Å, and its bond to Sr, of 2.65 Å, lengthens by 0.23 Å.", "These energies put the crystal 60 meV per atom above its competing phases of other formulas, so it is taken as level with them, which narrows the chemical potentials' range or fixes them.", "At a charge of 0 the defect can capture an electron from the conduction-band bottom, which frees 3.46 eV. The atoms then move, by 3.8 amu^½ Å in mass-weighted distance, and give 1.45 eV to phonons, so the emission peaks at 2.02 eV. Of that relaxation, 0.42 eV is the correction for the cell's size, mostly for the ions' polarisation beyond it. The motion and its forces are only those within the cell. By the forces that set off that motion, the phonons' mean energy is 67 meV, and so the Huang–Rhys factor is 22. That makes the band 0.73 eV wide at half its height in the cold, and 0.79 eV at 300 K. The two states' parabolas cross 0.70 eV up, which is the classical barrier to capture without light. Any error in HSE06's gap passes into these energies. Stiff modes rule the phonons' mean energy, so the Huang–Rhys factor is a lower bound. The electron is taken from its band's edge, though by this method it first traps itself in this crystal, by 0.81 eV, which would lower the zero-phonon line by as much. In our tests in GaN, this method's emission peaks were 0.15 to 0.9 eV too low.", "At a charge of +1 at least one starting structure didn't settle, or rearranged the whole cell, and is left out.", "These further numbers aren't settled. A state at a charge of +1 isn't counted, since this method can't put a further, loosely held hole on the same footing as the trapped first one. If it is counted, then by r²SCAN's own states, at +1, 0 and −1, without the trapped one, (+1/0) lies 0.42 eV above the valence-band top.", "By this method a hole also traps itself in the perfect crystal, by 0.72 eV, so no more than the rest of its depth binds it to the defect.", "O₂ is taken as no richer than at 1000 K and 1 bar, and all else is at 0 K. With the Fermi level less than 2.02 eV below the conduction-band bottom its energy is below zero, so it would form until it had pushed the Fermi level back. No growth is in equilibrium with so unstable a crystal. Its own atoms' chemical potentials are on average 0.06 eV higher than those that are used, and one element's may be many times that, which would shift the formation energies, but not the levels.", "Only the nearest neighbours are listed, so longer bonds may be left out. HSE06 often makes so wide a gap too narrow, by a few tenths of an eV or, in the widest, by over 2 eV, so levels may lie further from one edge or both than is given, and one just inside the true gap may be missed. The edges' error also passes into the formation energies of charged states, and of those with a shallow or localised carrier."]}, "run_times": {"this_property": ["Our DFT code, r²SCAN single point (20 atoms, 36 k-points): 25 s on 4 vCPUs (Intel Xeon).", "Our DFT code, HSE06 single point (20 atoms, 24 k-points): 62 s on 16 vCPUs (Intel Xeon).", "Our DFT code, r²SCAN single point with band energies (20 atoms, 75 k-points, bands at 4 k-points): 32 s on 4 vCPUs (Intel Xeon).", "Our DFT code, r²SCAN DFPT Γ-point phonons, permittivity and Born charges with their ground state (20 atoms, 36 k-points, further k-points of its own for the field's response): 82 s on 16 vCPUs (Intel Xeon).", "pydefect, finite-size charge corrections, 14 runs: 2 to 3 s each on 4 vCPUs (AMD EPYC), summing to 33 s.", "Our DFT code, r²SCAN single point, 5 runs (80 atoms, 1 k-point): from 13 s to 69 s (spin-polarised) on 4 vCPUs (Intel Xeon), summing to 3.0 min.", "Our DFT code, r²SCAN single point with band energies (20 atoms, 75 k-points, bands at 14 k-points): 25 s on 4 vCPUs (Intel Xeon).", "Its runs, timed or not, include those on the perfect crystal, and any on an element, but not those behind its hull of competing phases."]}}